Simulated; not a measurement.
{"formula": "CsI", "space_group": "Pm-3m", "property": "the gap and the moments in a hybrid functional", "method": {"name": "a hybrid functional, starting from the crystal as relaxed in r²SCAN+rVV10", "program": "dft", "settings": {"hybrid": "PBE0"}, "run_in": "PBE0", "as_run": ["The DFT code calculated the crystal as relaxed in r²SCAN+rVV10, with no atom moved, in PBE0, which has 25% exact exchange at every range, with the rest of exchange and correlation from PBE."], "in_general": "Bands and any moments are made self-consistent in the hybrid from the ground state's magnetic order, with atoms held and without spin–orbit coupling. The less a crystal screens, the more exact exchange it needs. In our tests against 125 nonmagnetic solids' measured gaps, HSE06 was mostly nearer where PBE0 gave under 5 eV, which averaged 0.5 too wide. PBE0 was nearer above. Beyond 6.5 eV both fell short. The DFT code gives the levels and the moments, and our own scripts find the band edges among them.", "caveats": ["Spin–orbit coupling, which is left out, may narrow this gap. In our tests on 207 iodides, pooled over methods from PBE and r²SCAN to hybrids and G₀W₀, it took 0.2 eV off the gap in the median, and up to 0.5."]}, "notes": ["The DFT code calculated the crystal as relaxed in r²SCAN+rVV10, with no atom moved, in PBE0, which has 25% exact exchange at every range, with the rest of exchange and correlation from PBE."], "structure": {"cell": {"a": 4.537}, "sites": [["Cs", "1a", 0, 0, 0], ["I", "1b", 0.5, 0.5, 0.5]], "relaxed_in": "r²SCAN+rVV10", "starting_structure": "a measured one from the Crystallography Open Database"}, "values": {"band_gap_by_PBE0_in_eV": 5.64}, "notes_on_the_results": {"notes": ["Band gap (PBE0): 5.64 eV, indirect, from M to Γ. The least direct gap is 5.73 eV, at Γ. Spin–orbit coupling, which is left out, may narrow this gap. In our tests on 207 iodides, pooled over methods from PBE and r²SCAN to hybrids and G₀W₀, it took 0.2 eV off the gap in the median, and up to 0.5. r²SCAN+rVV10's own gap is 4.53 eV, and its least direct gap is 4.61 eV."]}, "run_times": {"this_calculation": ["PBE0 single point with band energies (2 atoms, 54 k-points, bands at 2 k-points): 21 s on 16 vCPUs (AMD EPYC)."]}}